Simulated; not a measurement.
{"formula": "Ag2NiMnO4", "space_group": "P2/m", "property": "effective masses", "method": {"name": "r²SCAN+U without spin–orbit coupling or phonons, as the bare bands' conductivity masses, averaged over each edge's carriers at 300 K", "program": "The DFT code and BoltzTraP2 26.3.1", "known_error": "We have no test on magnets, whose masses depend strongly on the functional and the U."}, "notes": ["A carrier's mass is the harmonic mean over directions.", "The distance to the next band is the least at one k-point, among the states within 0.1 eV of the edge.", "The moments are held in their order, which a real crystal may have lost at 300 K. Another order, even of nearly the same energy, can halve or double a heavy mass.", "These masses can depend strongly on the U, and with the same U two codes differed by a quarter in one of our tests. Real carriers in such a crystal may hop as small polarons, which are left out.", "The remaining notes are on the crystal's structure and ground state.", "In our tests on oxides, the gap in r²SCAN with a U missed measured ones by 0.5 eV on average, and was about as often too wide as too narrow.", "r²SCAN+U can choose the wrong magnetic order, or give one to a crystal that really has none."], "caution": "Some of these results are doubtful; see the notes after them.", "values": {"electron_mass_mₑ": 1.1, "electron_masses_by_direction_mₑ": {"along b": 0.67, "at 4° from [10−1]": 1.4, "at 8° from [101]": 1.6}, "electron_density_of_states_mass_mₑ": 1.3, "effective_density_of_conduction_states_at_300_K_per_cm3": 3.8e+19, "distance_to_the_next_conduction_band_of_its_spin_eV": 0.82, "hole_mass_mₑ": 1.4, "hole_masses_by_direction_mₑ": {"along b": 0.69, "along a": 1.5, "normal to the ab plane": 43}, "hole_density_of_states_mass_mₑ": 1.9, "effective_density_of_valence_states_at_300_K_per_cm3": 6.7e+19, "distance_to_the_next_valence_band_of_its_spin_eV": 0.99}, "structure": {"cell": {"a": 5.189, "b": 2.948, "c": 6.424, "beta": 106.51}, "sites": [["Ag", "1a", 0, 0, 0], ["Ag", "1e", 0.5, 0.5, 0], ["Ni", "1f", 0, 0.5, 0.5], ["Mn", "1g", 0.5, 0, 0.5], ["O", "2m", 0.1325, 0, 0.3378], ["O", "2n", 0.4094, 0.5, 0.6615]], "relaxed_in": "r²SCAN+U (U = 2.4 eV on Ni and 1.7 eV on Mn)", "starting_structure": "a calculated one, made by putting other elements into a structure from the Materials Project or the Crystallography Open Database and relaxing it with the learned potential PET-OMat"}, "ground_state": {"method": "r²SCAN+U", "program": "dft", "energy_above_hull_meV_per_atom": 0, "magnetic_order": "antiferromagnetic"}, "notes_on_the_results": {"notes": ["The gap of these bands, 0.56 eV, is well under HSE06's, 1.44, but HSE06 can overstate the gaps of such compounds, so either may be the nearer.", "The real crystal may be a metal, without these band edges.", "The magnetic cell is twice as large as the crystal's primitive cell. That folds the bands, so the next band can be the same one, brought from another wavevector.", "The remaining notes are on the crystal's structure and ground state.", "In rougher runs, whose k-points may differ, another magnetic order has nearly the lowest one's energy, and a gap in r²SCAN+U that is about 0.4 eV narrower."]}, "run_times": {"this_property": ["r²SCAN+U single point with band energies, 5 runs (16 atoms, 480 k-points, spin-polarised): from 36 s (bands at 83 k-points) to 63 s (bands at 320 k-points) on 16 vCPUs (AMD EPYC), summing to 4.1 min.", "BoltzTraP2, band interpolation and Boltzmann transport (16 atoms, 8 bands, 591 irreducible k-points): 9 s on 4 vCPUs (Intel Xeon).", "Together these used 67 vCPU-minutes."]}}